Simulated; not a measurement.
{"formula": "Rh2Pt6Zn", "space_group": "P4_2/mnm", "property": "orbital make-up of the electronic states", "method": {"name": "r²SCAN, with Löwdin's projections of the states", "program": "our DFT code", "known_error": "In our tests on 61 crystals, our DFT code and VASP agreed within 0.05 eV on a centre and 1 point on a share nine times in ten, but another choice of orbitals often changes a share by 10 to 60% of itself, and typically moves a centre by 0.1 eV, or by 0.3 for an early metal's d and 0.7 for a metal's p."}, "notes": ["Our DFT code projects the states on free atoms' orbitals, made orthogonal by Löwdin's method, and our own script averages over energy, so counts and shares are approximate.", "A shell's centre is the mean energy of the middle 80% of its filled states, over all its element's atoms, and its marks are the means around their 10% and 90% points. Its count includes its share of the bonds, so a formally empty shell has one too.", "In our tests against measurement (in arXiv:1505.05245 and arXiv:2007.11150), r²SCAN put the d states of Zn and Cd 1.6 to 3.2 eV too high.", "Energies are from the Fermi level, and states are counted down to −12 eV, or −17 for Zn 3d. A shell may have gaps between its marks, so its centre is a mean and needn't be a level. Weight in a distant band can pull a mark far out, and the centre too.", "Densities of states are of both spins, and are converged to about 5%, except beside narrow peaks and in dips. Those at the Fermi level are averaged over about 0.1 eV, so beside a steep edge they take in its tail.", "The rest of the states lies in shells that aren't named, such as most elements' outer s, or in no orbital, as between the atoms. Most metals' empty p shells aren't projected on, so their neighbours' counts and shares take in part of that weight.", "These states are calculated without spin–orbit coupling, which would split Pt 5d."], "values": {"filled_shells": {"Rh 4d": {"electrons_per_atom": 8.3, "centre_eV": -2.5, "lower_mark_eV": -5.5, "upper_mark_eV": -0.4}, "Pt 5d": {"electrons_per_atom": 8.9, "centre_eV": -3.48, "lower_mark_eV": -6.0, "upper_mark_eV": -0.8}, "Zn 3d": {"electrons_per_atom": 10.0, "centre_eV": -7.07, "lower_mark_eV": -7.4, "upper_mark_eV": -5.7}}, "states_at_the_fermi_level_per_eV_per_atom": 1.02, "mean_states_per_eV_per_atom_in_ranges_from_the_fermi_level": {"−1.5 to 0 eV": 1.23, "−0.3 to 0 eV": 1.32, "0 to 0.3 eV": 0.92, "0 to 1.5 eV": 0.59}, "shares_at_the_fermi_level_percent": {"Pt 5d": 56, "Rh 4d": 37, "the rest": 7}, "states_at_the_fermi_level_per_eV_per_atom_of_its_element": {"Rh 4d": 1.68, "Pt 5d": 0.86, "Zn 3d": 0.016}}, "structure": {"cell": {"a": 8.26, "c": 3.884}, "sites": [["Rh", "4f", 0.3347, 0.3347, 0], ["Pt", "4g", 0.3385, 0.6615, 0], ["Pt", "8i", 0.0007, 0.3276, 0], ["Zn", "2a", 0, 0, 0]], "relaxed_in": "r²SCAN", "starting_structure": "a calculated one from the Alexandria database"}, "ground_state": {"method": "r²SCAN", "program": "our DFT code", "energy_above_hull_meV_per_atom": 28, "magnetic_order": "none"}, "notes_on_the_results": {"notes": ["Within 1.5 eV of the Fermi level the density of states, per eV and atom and averaged over about 0.1 eV, is highest (1.51) at −0.30 eV. Within 1.5 eV of the Fermi level it is lowest (0.30) at +1.35 eV."]}, "run_times": {"this_property": ["Our DFT code, r²SCAN single point with density of states (18 atoms, 225 k-points, 1,088-point k-mesh for the density of states): 88 s on 16 vCPUs (Intel Xeon)."]}}